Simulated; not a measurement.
{"formula": "Pt5AgSi", "space_group": "P4/mmm", "property": "relaxed structure and formation energy", "method": {"name": "r²SCAN", "program": "our DFT code", "known_error": "On alloys and other crystals with few anions or none in our tests, it missed measured formation enthalpies by 0.05 eV per atom and volumes by 1.5% on average. Its competing phases and elements may have used one too. Put on one zero, their energies agreed within 0.13 meV per atom in nine of ten, but about one magnetic run in fifty ended in another state."}, "notes": ["A learned potential took the relaxation's first steps, and DFT finished it. No distortion of lower symmetry was looked for, except any that an order of spins or orbitals brings, so the crystal may be unstable against one.", "The values with spin–orbit coupling rest on a further run, with no atom moved. All the others leave it out. In our tests on six compounds, our DFT code and VASP differed by 0.01 eV per atom on average in the coupling's effect on the formation energy.", "The hull is built from a list of measured and predicted phases of these elements, in the same method. Most of those were relaxed by a learned potential and then loosely by DFT, which in a few left the potential's cell as it was.", "In our tests the cohesive energies of 22 transition metals missed by 0.4 eV per atom on average, and a compound carries its elements' errors in proportion.", "The states at the Fermi level are averaged over about 0.1 eV.", "A label such as Pt1 counts that element's sites, in the structure's order.", "The formation energy is relative to fcc Pt, fcc Ag and diamond Si.", "Our list of phases has no other structure of this formula, so none was compared."], "structure": {"cell": {"a": 3.925, "c": 7.103}, "sites": [["Pt", "1a", 0, 0, 0], ["Pt", "4i", 0, 0.5, 0.2958], ["Ag", "1c", 0.5, 0.5, 0], ["Si", "1b", 0, 0, 0.5]], "relaxed_in": "r²SCAN", "before_relaxation": {"source": "a calculated one from the Materials Project", "space_group": "P4/mmm", "cell": {"a": 3.974, "c": 7.104}, "sites": [["Pt", "1a", 0, 0, 0], ["Pt", "4i", 0, 0.5, 0.2958], ["Ag", "1c", 0.5, 0.5, 0], ["Si", "1b", 0, 0, 0.5]]}}, "values": {"formation_energy_eV_per_atom": -0.316, "energy_above_hull_meV_per_atom": 52, "cohesive_energy_eV_per_atom": 5.45, "band_gap_eV": 0.0, "states_at_fermi_level_per_eV_per_atom": 0.73, "unenhanced_sommerfeld_coefficient_mJ_per_K2_per_mol_of_atoms": 1.71, "density_g_per_cm3": 16.87, "volume_Å3_per_atom": 15.63, "magnetic_order": "none", "formation_energy_with_spin_orbit_eV_per_atom": -0.288, "band_gap_with_spin_orbit_eV": 0.0, "states_at_fermi_level_with_spin_orbit_per_eV_per_atom": 0.66, "dimensions_of_bonding": 3, "is_polar": false, "nearest_neighbours_Å": {"Pt–Si": 2.44, "Pt–Ag": 2.78}, "neighbours": {"Pt1": "4 Ag at 2.78 Å and 8 Pt at 2.88 Å [cuboctahedron]", "Pt2": "2 Si at 2.44 Å (107° apart), 7 Pt (4 at 2.78, 2 at 2.88 and 1 at 2.90 Å) and 2 Ag at 2.88 Å", "Ag": "12 Pt (4 at 2.78 and 8 at 2.88 Å) [cuboctahedron]", "Si": "8 Pt at 2.44 Å [cube]"}, "shortest_distances_of_other_pairs_Å": {"Ag–Ag": 3.92, "Si–Si": 3.92}, "lowest_mixture_of_other_formulas": [{"formula": "Pt5Si2", "space_group": "I4/m", "share_of_atoms": 0.5, "formation_energy_eV_per_atom": -0.69, "structure_is_from": "our own calculations"}, {"formula": "PtAg", "space_group": "R-3m", "share_of_atoms": 0.286, "formation_energy_eV_per_atom": -0.082, "structure_is_from": "the Materials Project"}, {"formula": "Pt", "share_of_atoms": 0.214}], "energy_above_that_mixture_meV_per_atom": 52}, "notes_on_the_results": {"notes": ["The relaxed crystal is itself among the listed phases, one from the Materials Project, and the Materials Project or the COD lists a sample in its space group.", "No lower state came from starting with parallel or opposed spins."]}, "run_times": {"relaxation_and_ground_state": ["The learned potential PET-MAD, first guess at the structure, which DFT may not use (7 atoms): 18 s on 4 vCPUs (Intel Xeon).", "Our DFT code, r²SCAN single point, 13 runs: from 4 s (7 atoms, 96 k-points, spin-polarised) to 64 s (14 atoms, 150 k-points, spin-polarised, light settings) on 4 vCPUs, summing to 2.8 min.", "Our DFT code, r²SCAN relaxation, 2 runs (7 atoms): 10 s (810 k-points, 4 steps) and 14 s (384 k-points, 6 steps) on 4 vCPUs (AMD EPYC).", "Our DFT code, r²SCAN single point with band energies (7 atoms, 392 k-points, bands at 205 k-points): 10 s on 4 vCPUs (AMD EPYC 9R45).", "Our DFT code, r²SCAN single point with density of states (7 atoms, 216 k-points, 1,728-point k-mesh for the density of states): 13 s on 4 vCPUs (AMD EPYC).", "Our DFT code, r²SCAN+SOC single point with density of states (7 atoms, 216 k-points, 1,728-point k-mesh for the density of states): 42 s on 4 vCPUs (AMD EPYC).", "Together these used 18 vCPU-minutes."]}}